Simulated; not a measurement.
{"formula": "Ba2CdO2Br2", "space_group": "C2/m", "property": "relaxed structure and formation energy", "method": {"name": "r²SCAN+rVV10", "program": "dft"}, "notes": ["A learned potential took the relaxation's first steps, and DFT finished it. No distortion of lower symmetry was looked for, except any that an order of spins or orbitals brings, so the crystal may be unstable against one.", "The hull is built from a list of measured and predicted phases of these elements, in the same method. Most of those were relaxed by a learned potential and then loosely by DFT, which in a few left the potential's cell as it was.", "The formation energy is relative to bcc Ba, hcp Cd, O₂ molecules and solid Br₂.", "Our list of phases has no other structure of this formula, so none was compared.", "The gap in r²SCAN+rVV10 is typically 20 to 30% too narrow, by our tests."], "structure": {"cell": {"a": 12.393, "b": 4.224, "c": 8.017, "beta": 121.95}, "sites": [["Ba", "4i", 0.1946, 0, 0.7577], ["Cd", "2a", 0, 0, 0], ["O", "4i", 0.1827, 0, 0.0694], ["Br", "4i", 0.4336, 0, 0.6604]], "relaxed_in": "r²SCAN+rVV10", "before_relaxation": {"source": "a calculated one, made by putting other elements into a structure from the Materials Project or the Crystallography Open Database and relaxing it with the learned potential PET-OMat", "space_group": "C2/m", "cell": {"a": 12.588, "b": 4.32, "c": 8.19, "beta": 120.94}, "sites": [["Ba", "4i", 0.1981, 0, 0.7614], ["Cd", "2a", 0, 0, 0], ["O", "4i", 0.1811, 0, 0.0676], ["Br", "4i", 0.4333, 0, 0.6567]]}}, "values": {"formation_energy_eV_per_atom": -2.339, "energy_above_hull_meV_per_atom": 0, "cohesive_energy_eV_per_atom": 4.4, "band_gap_eV": 3.83, "gap_is_direct": false, "least_direct_gap_eV": 4.06, "density_g_per_cm3": 5.4, "volume_Å3_per_atom": 25.43, "magnetic_order": "none", "dimensions_of_bonding": 3, "is_polar": false, "nearest_neighbours_Å": {"Cd–O": 2.03, "Ba–O": 2.54, "Cd–Br": 3.19}, "neighbours": {"Ba": "3 O (2 at 2.54 and 1 at 2.58 Å) and 5 Br (1 at 3.44, 2 at 3.55 and 2 at 3.59 Å)", "Cd": "2 O at 2.03 Å (180° apart) and 4 Br at 3.19 Å [CdO₂Br₄ octahedron, uneven bonds, angles 83 to 97°]", "O": "1 Cd at 2.03 Å and 3 Ba (2 at 2.54 and 1 at 2.58 Å)", "Br": "2 Cd at 3.19 Å and 5 Ba (1 at 3.44, 2 at 3.55 and 2 at 3.59 Å)"}, "shortest_distances_of_other_pairs_Å": {"Ba–Cd": 3.81, "Ba–Ba": 3.97}, "lowest_mixture_of_other_formulas": [{"formula": "Ba2OBr2", "space_group": "Ibam", "share_of_atoms": 0.714, "formation_energy_eV_per_atom": -2.747, "structure_is_from": "the Materials Project"}, {"formula": "CdO", "space_group": "Fm-3m", "share_of_atoms": 0.286, "formation_energy_eV_per_atom": -1.313, "structure_is_from": "the Materials Project"}], "energy_above_that_mixture_meV_per_atom": -2}, "notes_on_the_results": {"notes": ["Through its 3 O and 5 Br, Ba shares faces with 3 Ba and 1 Cd, edges with 6 Ba and 3 Cd, and corners with 4 Ba and 4 Cd. Through its 2 O and 4 Br, Cd shares faces with 2 Ba, edges with 6 Ba and 2 Cd, and corners with 8 Ba.", "The relaxed crystal is itself among the listed phases, one built by analogy with a form of Ba₂HgO₂Br₂.", "No moments survive from a start with parallel spins.", "The band gap is indirect, from a point near k = (0.73, 0.33, −0.65) to Γ. The least direct gap lies at Γ. Here k is in the reciprocal axes of the conventional cell."], "on_the_method": {"known_error": "On compounds with a large volume per atom in our tests, it missed measured formation enthalpies by 0.06 eV per atom and volumes by 1.7% on average. Its competing phases and elements may have used any of our builds. Put on one zero, their energies agreed within 0.13 meV per atom in nine of ten, but about one magnetic run in fifty ended in another state."}}, "run_times": {"relaxation_and_ground_state": ["The learned potential PET-MAD, first guess at the structure, which DFT may not use (7 atoms): 16 s on 4 vCPUs (AMD EPYC).", "r²SCAN+rVV10 single point, 2 runs (7 atoms): 8 s (60 k-points, spin-polarised) and 13 s (225 k-points) on 4 vCPUs (AMD EPYC).", "r²SCAN+rVV10 relaxation (7 atoms, 60 k-points, 6 steps): 15 s on 4 vCPUs (AMD EPYC).", "r²SCAN+rVV10 single point with band energies, 3 runs (7 atoms, 60 k-points): from 6 s (bands at 43 k-points) to 17 s (bands at 106 k-points) on 4 vCPUs (AMD EPYC), summing to 30 s.", "Together these used 5.5 vCPU-minutes."]}}